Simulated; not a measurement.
{"formula": "LaAu2Ge2", "space_group": "I4/mmm", "property": "the elastic constants, and the bulk, shear and Young's moduli, in HSE06", "method": {"name": "small strains in HSE06, starting from the crystal as relaxed in HSE06", "program": "dft", "run_in": "HSE06", "as_run": ["The DFT code strained the relaxed crystal in HSE06. Its stresses are corrected for a coarse k-mesh by runs of r²SCAN. r²SCAN has next to no gap there, so a second coarse mesh checks that correction."], "in_general": "The crystal is relaxed in HSE06, with D3 dispersion if its ground state is in HSE06+D3 or has layers, chains or molecules, and strained slightly along each independent direction, in its magnetic order. Each cell's atoms are relaxed on a coarse k-mesh, and r²SCAN's change of stress on a fine one corrects for that, except in magnetic, correlated or nearly gapless insulators. The moduli are Hill's means at 0 K. The DFT code relaxes the crystal and each strained cell's atoms, and gives the stresses. Our own scripts combine them and fit the constants.", "caveats": ["Those differ slightly, which adds to the error of any difference between the runs, and can by itself fail a check."]}, "values": {"bulk_modulus_in_HSE06_in_GPa": 98, "shear_modulus_in_HSE06_in_GPa": 40, "Young's_modulus_in_HSE06_in_GPa": 107}, "structure": {"cell": {"a": 4.483, "c": 10.413}, "sites": [["La", "2a", 0, 0, 0], ["Au", "4d", 0, 0.5, 0.25], ["Ge", "4e", 0, 0, 0.3811]], "relaxed_in": "HSE06", "starting_structure": "a calculated one from the Alexandria database"}, "notes_on_the_results": {"notes": ["The DFT code strained the relaxed crystal in HSE06. Its stresses are corrected for a coarse k-mesh by runs of r²SCAN. r²SCAN has next to no gap there, so a second coarse mesh checks that correction.", "Elastic constants in GPa (atoms relaxed under strains of about 2%, x along a and y in the plane of a and b): C₁₁ = 155, C₁₂ = 41.9, C₁₃ = 85.2, C₃₃ = 153, C₄₄ = 54.8, C₆₆ = 24.0.", "A polycrystal, by Hill's mean: bulk modulus 97.5 GPa, shear modulus 40.5 GPa, Young's modulus 107 GPa, Poisson's ratio 0.32.", "With 243 k-points on the coarse mesh in place of 147, the bulk and shear moduli are 98.1 and 41.6 GPa, and single strains' stiffnesses move by up to 9%.", "Held at HSE06's lattice and not its own, and with its atoms relaxed, r²SCAN gives a bulk modulus of 101 GPa and a shear modulus of 36.6 GPa."], "on_the_method": {"caveats": ["With 243 k-points on the coarse mesh in place of 147, the bulk and shear moduli are 98.1 and 41.6 GPa, and single strains' stiffnesses move by up to 9%."]}}, "run_times": {"this_calculation": ["r²SCAN relaxation in a fixed cell for the elastic constants, 5 runs (5 atoms, 15×15×15 k-mesh): from 44 s (3 steps) to 4.5 min (7 steps) on 16 vCPUs, summing to 9.1 min.", "HSE06 relaxation in a fixed cell for the elastic constants, 4 runs (5 atoms, 147 k-points): from 53 s (2 steps) to 3.1 min (6 steps) on 16 vCPUs (AMD EPYC), summing to 8.3 min.", "r²SCAN single point for the elastic constants, 8 runs (5 atoms): from 7 s (147 k-points) to 8 s (243 k-points) on 4 vCPUs (AMD EPYC), summing to 60 s.", "r²SCAN single point for the elastic constants, 4 runs (5 atoms, 15×15×15 k-mesh): 11 to 20 s each on 16 vCPUs (AMD EPYC), summing to 64 s.", "HSE06 single point for the elastic constants, 4 runs (5 atoms, 243 k-points): 70 s to 1.7 min each on 16 vCPUs (AMD EPYC), summing to 6.0 min.", "Together these used 6.6 vCPU-hours."]}}